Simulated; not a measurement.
{"formula": "CuZnIrO4", "space_group": "Imma", "property": "plasma frequency and Fermi velocity", "method": {"name": "r²SCAN+U (U = 3 eV on Cu)", "program": "The DFT code and BoltzTraP2 26.3.1", "known_error": "In our tests on 28 metals, its plasma frequencies missed the measured ones by 13% in the median and were mostly too high, most of all in the magnets Fe and FeSn, at 1.7 and 2.6 times the measured."}, "notes": ["BoltzTraP2 interpolated the bands from 11453 irreducible k-points. The sums over the Fermi surface are at 300 K, without spin–orbit coupling, averaged over magnetic domains. The plasma frequency is Drude's, unscreened. All electrons are taken to have one mean free path λ, which isn't calculated. Correlations that make electrons heavier are left out.", "These figures depend on the U, and this method can leave a real Mott insulator metallic.", "These are the figures of the magnetic order that is given, and can change much with that order.", "The remaining notes are on the crystal's structure and ground state.", "The ground state's band edges weren't searched for again with spin–orbit coupling, so its gap with that may be too wide. The ground state's two gaps alone don't show whether spin–orbit coupling has inverted the bands.", "The magnetic orders were compared without spin–orbit coupling, which is strong on Ir, and can change which is lowest.", "r²SCAN+U can choose the wrong magnetic order, or give one to a crystal that really has none."], "caution": "Some of these results are doubtful; see the notes after them.", "values": {"plasma_frequency_eV": 0.49, "rms_fermi_velocity_1e5_m_per_s": 1.36, "resistivity_times_mean_free_path_1e-16_ohm_m2": 308, "lowest_plasma_frequency_eV": 0.17, "highest_plasma_frequency_eV": 0.8, "resistivity_times_mean_free_path_along_best_axis_1e-16_ohm_m2": 129, "resistivity_times_mean_free_path_along_worst_axis_1e-16_ohm_m2": null}, "structure": {"cell": {"a": 5.703, "b": 6.11, "c": 8.917}, "sites": [["Cu", "4c", 0.25, 0.25, 0.25], ["Zn", "4e", 0, 0.25, 0.6589], ["Ir", "4a", 0, 0, 0], ["O", "8h", 0, 0.0292, 0.2258], ["O", "8i", 0.2234, 0.25, 0.9759]], "relaxed_in": "r²SCAN+U (U = 3 eV on Cu)", "starting_structure": "a calculated one from the Alexandria database"}, "ground_state": {"method": "r²SCAN+U", "program": "dft", "energy_above_hull_meV_per_atom": 77, "magnetic_order": "antiferromagnetic", "kind_of_order_is_decided_in_this_method": false}, "notes_on_the_results": {"notes": ["The plasma frequency is 0.80 eV along b, 0.25 along c and 0.17 along a, with a root mean square of 0.49. On their own k-mesh, these sums have 0.056 states per eV and atom at the Fermi level.", "The resistivity times λ is 129 × 10⁻¹⁶ Ω m² along b, 744 along c and 1600 along a, with a harmonic mean of 308. A product of over 999 isn't given as a value, since it is only rough, and the k-mesh's noise can make it far too low.", "These figures aren't quite converged: between the two densest k-meshes that were used, the lowest, the middle and the highest plasma frequency differ by 0.00, 0.00 and 0.03 eV, and their root mean square by 4%.", "A plasma frequency under 0.2 eV may be mostly the k-mesh's noise.", "In this method it has few carriers, whose number rests on a slight overlap of the bands, so these figures are only rough.", "The remaining notes are on the crystal's structure and ground state.", "The magnetic order is undecided, since the lowest states are too close to rank with confidence.", "The crystal comes out as a metal with its U, which suits insulators: a U favours moments, and an order of charges or orbitals that would open a gap can be missed."]}, "run_times": {"this_property": ["r²SCAN+U single point with band energies, 51 runs (28 atoms, 288 k-points, spin-polarised): from 1.8 min (bands at 204 k-points) to 11 min (bands at 409 k-points) on 16 vCPUs, summing to 5.1 h.", "BoltzTraP2, band interpolation and Boltzmann transport, 4 runs (28 atoms): from 4 s (14 bands, 204 irreducible k-points) to 8 s (14 bands, 1,397 irreducible k-points) on 4 vCPUs (AMD EPYC), summing to 23 s.", "BoltzTraP2, band interpolation and Boltzmann transport, 2 runs (28 atoms, 14 bands): 36 s (3,737 irreducible k-points) and 7.7 min (11,453 irreducible k-points) on 32 vCPUs (AMD EPYC).", "Together these used 86 vCPU-hours."]}}